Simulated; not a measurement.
{"title": "BCl₃(g) → BCl₂* + Cl*, at the two atoms of one dimer (bare Ge and bare Ge) on otherwise H-covered Ge(001)-2×1", "sort": "dissociative adsorption", "process": "epitaxy on Ge from the vapour, or its doping, pretreatment or contamination", "equation": "BCl₃(g) → BCl₂* + Cl*", "surface": "H-covered Ge(001)-2×1: rows of dimers, eight to a cell. Each dangling bond bears H, except at the reacting site. The site is the two atoms of one dimer (Ge and Ge), which are bare. What it costs to uncover a site isn't counted. In the equation, * marks a group on the surface.", "molecules": ["boron trichloride"], "series": [{"series": "dissociative adsorption, as the reaction changes (crystal: Ge; face: (001)-2×1; cover of the other sites: H; at the two atoms of one dimer (bare Ge and bare Ge))", "what_changes": "the reaction", "here": "BCl₃(g) → BCl₂* + Cl*"}, {"series": "dissociative adsorption, as the crystal changes (reaction: BCl₃(g) → BCl₂* + Cl*; face: (001)-2×1; cover of the other sites: H; site: the two atoms of one dimer)", "what_changes": "the crystal", "here": "Ge, at the two atoms of one dimer (bare Ge and bare Ge)"}, {"series": "dissociative adsorption, as the face changes (reaction: BCl₃(g) → BCl₂* + Cl*; crystal: Ge; cover of the other sites: H)", "what_changes": "the face", "here": "(001)-2×1, at the two atoms of one dimer (bare Ge and bare Ge)"}, {"series": "dissociative adsorption, as the cover of the other sites changes (reaction: BCl₃(g) → BCl₂* + Cl*; crystal: Ge; face: (001)-2×1; at the two atoms of one dimer (bare Ge and bare Ge))", "what_changes": "the cover of the other sites", "here": "H"}, {"series": "dissociative adsorption, as the site's atoms change (reaction: BCl₃(g) → BCl₂* + Cl*; crystal: Ge; face: (001)-2×1; cover of the other sites: H; site: the two atoms of one dimer)", "what_changes": "the site's atoms", "here": "at the two atoms of one dimer (bare Ge and bare Ge)"}], "method": {"slab": "The slab has 7 atomic layers, and was built at the bulk's r²SCAN+rVV10 lattice constants. Its lowest two layers are held, as is the underside's ending of H. The top's reconstruction and cover were chosen, and weren't tested against others. For this record DFT relaxed all but the 64 held atoms of the slab's 158 (Ge₁₁₂H₄₆), in a periodic cell of 16.00 by 16.00 Å at 90° (2.56 nm²) that is 25 Å high.", "dft": "Plane-wave PAW DFT in our DFT code, with a cutoff of 510 eV (around which the plane waves fade out), the single k-point (0.25, 0.25), Gaussian smearing of 0.02 eV and a dipole correction. Each gas is one molecule in a box, at the same cutoff. Structures were converged on r²SCAN+rVV10's own forces, to 0.03 eV/Å unless a doubt says otherwise, by our optimiser, in which a learned potential only chooses the next point. Each energy is then a single point with a search for lower electronic states, magnetic ones included. The values in HSE06-D3(BJ), rev-vdW-DF2 and RPBE are such single points on r²SCAN+rVV10's structures, and not those methods' own minima or saddles. RPBE has no dispersion term, so can put a state that dispersion binds, as it does a large adsorbed molecule, far too high.", "search": "Paths were searched with the potential PET-MAD (PET-MAD-S 1.6, learned from r²SCAN without spin), with D3(BJ) added. From 2 choices of reacting atoms it relaxed 294 poses with the bonds half made, tried to climb from 12 of them to saddles, and drove the bonds from 30 other starts, and found 31 paths, repeats included. One of the lowest paths was then tried in DFT. A path, or another reaction altogether, may exist.", "zero_point_terms": "They are harmonic, from the vibrations of 10 atoms at and around the reacting bonds, with all the others held. Each is for r²SCAN+rVV10's own states, and needn't suit a method whose value is between others.", "warnings": "The optimiser's points go through the program's interface for dynamics, which can warn of a trajectory's energy whenever the search jumps to an unrelated structure. A real change of electronic state at a given structure shows against its single point, and is then listed as a doubt."}, "known_errors": ["This sort of step missed our check against measurements. Against 3 measured activation energies of hydrides' and HCl's sticking on Si(001) and Ge(001), with zero-point terms added and the lowest of our mechanisms for each, r²SCAN+rVV10 was off by 0.33 eV on average (98% of their mean size), and too low in each. On the same structures the error was 0.26 eV (77%) in HSE06-D3(BJ), 0.21 eV (62%) in rev-vdW-DF2, 0.19 eV (57%) in RPBE. An apparent activation energy of sticking is only a rough measure of the saddle's energy from the gas.", "In 94 random steps of this kind, a second search with two to four times the tries found a path more than 0.1 eV lower, or one with no barrier, in 6, where barriers averaged 1.0 eV. Six slower ones hadn't ended, and neither search can find a mechanism that wasn't among its routes.", "On our structures, mostly of non-metals, VASP's single points repeated 133 of r²SCAN+rVV10's barriers to 0.008 eV on average (1% of their mean size), and 159 reaction energies to 0.012 eV (1%). A finer k-mesh moved such values by under 0.01 eV on average (under 1%), and by 0.17 eV at most.", "Energies are electronic ones, extrapolated to no smearing, with no zero-point, thermal or entropy terms and no spin–orbit coupling. They hold for this slab and coverage, and the slab's size wasn't varied for this case."], "doubts": ["Some of these results are doubtful; see the notes after them."], "reacting_bonds": {"where_the_product's_search_began": "BCl₂ goes to a surface Ge atom and Cl to the other", "bonds_to_form": ["B159–Ge12", "Cl160–Ge11"], "bonds_to_break": ["B159–Cl160"]}, "outcome": "No path for this step was found, so the barrier is unknown. One search ended thus: “It reacted in another way first.” The product is the lowest that a separate search with the potential found, relaxed by DFT.", "values": [{"quantity": "barrier", "definition": "No path was found.", "eV": null}, {"quantity": "adsorption energy", "definition": "The energy of the adsorbed complex less that of the reactants apart. It's negative where the gas binds, before it reacts. Only places near the reacting sites were searched.", "eV": {"r²SCAN+rVV10": -0.74, "HSE06-D3(BJ)": -0.88, "rev-vdW-DF2": -0.58, "RPBE": 0.18}, "agreement": "The slab's 3 methods with dispersion agree on the sign, and span 0.30 eV, or 41% of r²SCAN+rVV10's value. RPBE, without dispersion, has the opposite sign to r²SCAN+rVV10.", "zero_point_term_to_add_eV": {"r²SCAN+rVV10": 0.01}}, {"quantity": "reaction energy", "definition": "The energy of the surface after the step less that of the reactants apart. It's negative where the step releases energy.", "eV": {"r²SCAN+rVV10": -1.61, "HSE06-D3(BJ)": -1.73, "rev-vdW-DF2": -1.25, "RPBE": -0.68}, "agreement": "The slab's 3 methods with dispersion agree on the sign, and span 0.48 eV, or 30% of r²SCAN+rVV10's value. RPBE, without dispersion, has the same sign as r²SCAN+rVV10.", "zero_point_term_to_add_eV": {"r²SCAN+rVV10": 0.02}}], "states": {"about": "All of these are r²SCAN+rVV10's, unless a key names another method. An atom's number is its place in the cell, and a bonded neighbour is any atom within about 1.3 times the sum of the covalent radii, which at a saddle can be a mere contact. Energies count from the surface before the step, with any arriving gas far away. Bader's charges are left out where their basins were doubtful, and on a slab with covalent bonds between like atoms, where their signs can mislead. Löwdin's are on another scale, and are too positive by the electrons that their orbitals miss, as their mean shows. A slab's gap and edges are those of the whole thin slab at its k-points, surface states and underside included, so they aren't the material's own. Those points omit Γ, so they can overstate even the slab's gap, and serve only to compare states. Where a molecule has no bound empty level, its LUMO is a state of its box. The dipole is the whole cell's, and is positive where its positive end is on top.", "in_order": [{"state": "the surface before the step", "is": "a minimum", "bonded_neighbours_Å": {"Ge11": "Ge23 2.43, Ge27 2.44, Ge12 2.50", "Ge12": "Ge11 2.50, Ge28 2.52, Ge24 2.52"}, "loewdin_charges_e": {"Ge11": 0.21, "Ge12": -0.1, "mean of all atoms": 0.03}, "gap_eV": {"r²SCAN+rVV10": 1.12, "HSE06-D3(BJ)": 1.5}, "band_edges_from_the_vacuum_eV": {"r²SCAN+rVV10": {"highest_filled": -5.08, "lowest_empty": -3.97}, "HSE06-D3(BJ)": {"highest_filled": -5.24, "lowest_empty": -3.74}}, "dipole_e_Å": 0.15}, {"state": "the arriving gas", "is": "a molecule of BCl₃", "lengths_Å": {"B159–Cl160": 1.74}, "bonded_neighbours_Å": {"B159": "Cl160 1.74, Cl161 1.74, Cl162 1.74", "Cl160": "B159 1.74"}, "loewdin_charges_e": {"B159": 0.2, "Cl160": 0.01, "mean of all atoms": 0.06}, "homo_lumo_gap_eV": {"r²SCAN+rVV10": 5.6, "HSE06-D3(BJ)": 6.52}}, {"state": "the adsorbed complex", "is": "a minimum off the path, the lowest that was found with the gas whole, which may lie at another site", "energy_eV": -0.74, "lengths_Å": {"B159–Cl160": 1.85, "B159–Ge11": 2.15, "Cl162–Ge11": 3.17}, "bonded_neighbours_Å": {"Ge11": "B159 2.15, Ge23 2.45, Ge27 2.45, Ge12 2.53", "B159": "Cl161 1.82, Cl160 1.85, Cl162 1.85, Ge11 2.15", "Cl160": "B159 1.85", "Cl162": "B159 1.85"}, "loewdin_charges_e": {"Ge11": 0.15, "B159": -0.02, "Cl160": -0.14, "Cl162": -0.14, "mean of all atoms": 0.03}, "gap_eV": {"r²SCAN+rVV10": 0.9, "HSE06-D3(BJ)": 1.29}, "dipole_e_Å": -0.55, "other_bonds_since_the_reactants": "Ge11–B159 formed"}, {"state": "the surface after the step", "is": "a minimum", "energy_eV": -1.61, "lengths_Å": {"B159–Ge12": 2.05, "Cl160–Ge11": 2.19, "B159–Cl160": 4.08}, "bonded_neighbours_Å": {"Ge11": "Cl160 2.19, Ge27 2.45, Ge23 2.45, Ge12 2.51", "Ge12": "B159 2.05, Ge24 2.44, Ge28 2.46, Ge11 2.51", "B159": "Cl162 1.74, Cl161 1.75, Ge12 2.05", "Cl160": "Ge11 2.19"}, "loewdin_charges_e": {"Ge11": 0.31, "Ge12": 0.08, "B159": 0.02, "Cl160": -0.27, "mean of all atoms": 0.03}, "gap_eV": {"r²SCAN+rVV10": 1.77, "HSE06-D3(BJ)": 2.16}, "band_edges_from_the_vacuum_eV": {"r²SCAN+rVV10": {"highest_filled": -5.3, "lowest_empty": -3.53}, "HSE06-D3(BJ)": {"highest_filled": -5.48, "lowest_empty": -3.32}}, "dipole_e_Å": -0.07}]}, "structures": {"about": "Positions in Å of the reacting groups and the atoms that hold them, with the vacuum along +z. The slab is periodic in its plane, so two bonded atoms may be printed a cell apart. The minima and saddles are r²SCAN+rVV10's.", "the surface before the step": "Ge11 9.09 8.00 14.96; Ge12 11.47 8.00 15.73; Ge23 8.09 5.96 14.08; Ge24 11.89 6.10 14.13; Ge27 8.09 10.04 14.08; Ge28 11.89 9.90 14.13", "the surface after the step": "Ge11 8.77 8.01 15.27; Ge12 11.28 7.98 15.34; Ge23 8.11 5.97 14.06; Ge24 11.89 5.99 14.06; Ge27 8.11 10.04 14.06; Ge28 11.88 10.01 14.07; B159 12.04 8.05 17.24; Cl160 7.97 7.98 17.31; Cl161 13.34 6.96 17.68; Cl162 11.46 9.22 18.39"}, "notes_on_the_results": {"doubts": ["One of the potential's lowest adsorbed complexes reacted as DFT relaxed it, by this step or another, so there may be a way with no barrier, or a deeper well before the saddle."]}, "run_times": ["relaxations with the learned potential PET-MAD and D3(BJ) (158 atoms): 27 s on 8 vCPUs (Intel Xeon).", "search for the step's paths with the learned potential PET-MAD and D3(BJ), 2 runs (162 atoms): 3,244 to 5,080 s each on 16 vCPUs (AMD EPYC).", "r²SCAN+rVV10 relaxation in our DFT code, with the learned potential PET-MAD choosing the steps, 8 runs (158 to 162 atoms): 146 to 1,154 s each on 16 vCPUs (AMD EPYC, Intel Xeon).", "r²SCAN+rVV10 single point in our DFT code, with a search for lower electronic states, 8 runs (158 to 162 atoms): 230 to 895 s each on 16 vCPUs (AMD EPYC, Intel Xeon).", "r²SCAN+rVV10 relaxation of a molecule in our DFT code, with the learned potential PET-MAD choosing the steps (4 atoms): 14 s on 8 vCPUs (AMD EPYC).", "r²SCAN+rVV10 single point of a molecule in our DFT code, with a search for lower electronic states (4 atoms): 15 s on 8 vCPUs (AMD EPYC).", "r²SCAN+rVV10 search for saddles and their ends in our DFT code, with the learned potential PET-MAD choosing the steps, 2 runs (162 atoms): 5,154 to 10,970 s each on 16 vCPUs (AMD EPYC, Intel Xeon).", "search for the lowest product with the learned potential PET-MAD and D3(BJ) (162 atoms): 339 s on 16 vCPUs (AMD EPYC).", "rev-vdW-DF2 single point of a molecule in our DFT code, with a search for lower electronic states (4 atoms): 17 s on 8 vCPUs (AMD EPYC).", "RPBE single point of a molecule in our DFT code, with a search for lower electronic states (4 atoms): 9 s on 8 vCPUs (AMD EPYC).", "HSE06-D3(BJ) single point of a molecule in our DFT code, with a search for lower electronic states (4 atoms): 21 s on 8 vCPUs (AMD EPYC).", "rev-vdW-DF2 single point in our DFT code, with a search for lower electronic states, 4 runs (158 to 162 atoms): 178 to 593 s each on 16 vCPUs (AMD EPYC, Intel Xeon).", "RPBE single point in our DFT code, with a search for lower electronic states, 4 runs (158 to 162 atoms): 180 to 275 s each on 16 vCPUs (AMD EPYC).", "HSE06-D3(BJ) single point in our DFT code, with a search for lower electronic states (158 atoms): 35 s on one H200.", "HSE06-D3(BJ) single point in our DFT code, with a search for lower electronic states, 3 runs (162 atoms): 40 to 42 s each on one H100.", "r²SCAN+rVV10 force constants by finite differences in our DFT code, 4 runs (158 to 162 atoms): 1,258 to 1,859 s each on 16 vCPUs (AMD EPYC).", "r²SCAN+rVV10 force constants by finite differences in our DFT code (4 atoms): 60 s on 8 vCPUs (AMD EPYC)."]}